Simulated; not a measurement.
{"formula": "W2SiP", "space_group": "P4mm", "property": "plasma frequency and Fermi velocity", "method": {"name": "r²SCAN", "program": "The DFT code and BoltzTraP2 26.3.1", "known_error": "In our tests on 28 metals, its plasma frequencies missed the measured ones by 13% in the median and were mostly too high, most of all in the magnets Fe and FeSn, at 1.7 and 2.6 times the measured."}, "notes": ["BoltzTraP2 interpolated the bands from 792 irreducible k-points. The sums over the Fermi surface are at 300 K, without spin–orbit coupling. The plasma frequency is Drude's, unscreened. All electrons are taken to have one mean free path λ, which isn't calculated. Correlations that make electrons heavier are left out."], "values": {"plasma_frequency_eV": 5.09, "rms_fermi_velocity_1e5_m_per_s": 7.14, "resistivity_times_mean_free_path_1e-16_ohm_m2": 13.9, "lowest_plasma_frequency_eV": 4.99, "highest_plasma_frequency_eV": 5.3, "resistivity_times_mean_free_path_along_best_axis_1e-16_ohm_m2": 13.5, "resistivity_times_mean_free_path_along_worst_axis_1e-16_ohm_m2": 14.1}, "structure": {"cell": {"a": 3.15, "c": 5.599}, "sites": [["W", "1a", 0, 0, 0], ["W", "1b", 0.5, 0.5, 0.3304], ["Si", "1a", 0, 0, 0.537], ["P", "1b", 0.5, 0.5, 0.7965]], "relaxed_in": "r²SCAN", "starting_structure": "a calculated one from the Alexandria database"}, "ground_state": {"method": "r²SCAN", "program": "dft", "energy_above_hull_meV_per_atom": 83, "magnetic_order": "none"}, "notes_on_the_results": {"notes": ["The plasma frequency is 4.99 eV in the ab plane and 5.30 along c, with a root mean square of 5.09. On their own k-mesh, these sums have 0.27 states per eV and atom at the Fermi level.", "The resistivity times λ is 14.1 × 10⁻¹⁶ Ω m² in the ab plane and 13.5 along c, with a harmonic mean of 13.9."]}, "run_times": {"this_property": ["r²SCAN single point with band energies, 5 runs (4 atoms, 810 k-points): from 7 s (bands at 135 k-points) to 14 s (bands at 792 k-points) on 4 vCPUs (AMD EPYC), summing to 56 s.", "BoltzTraP2, band interpolation and Boltzmann transport, 3 runs (4 atoms, 4 bands): from 8 s (135 irreducible k-points) to 12 s (792 irreducible k-points) on 4 vCPUs (Intel Xeon), summing to 31 s.", "Together these used 5.8 vCPU-minutes."]}}